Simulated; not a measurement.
{"formula": "Ca2SnGe", "space_group": "Amm2", "property": "Mössbauer parameters", "of": {"nucleus": "119Sn"}, "method": {"name": "r²SCAN", "program": "dft", "known_error": "In our tests its isomer shifts missed 27 measured ones by 0.12 mm/s on average, and its splittings were typically a quarter off, and too large for tin(II)."}, "notes": ["The parameters are for atoms at rest. Velocities are for the γ ray of 23.87 keV. The splitting has the sign of eQVzz, for the excited level's tabulated quadrupole moment Q of −132 mb (Stone, IAEA, INDC(NDS)-0833, 2021).", "The isomer shift is against CaSnO₃ or SnO₂, from the density at the nucleus by a straight line that is fitted to the measured shifts of 27 sites. How well it ranks similar crystals hasn't been tested.", "Spin–orbit coupling is left out, which can move the gradients at and beside Sn. In our tests it moved some heavy elements' by next to nothing, and Bi's in Bi₂Se₃ by over half."], "values": {"sites": {"Sn": {"isomer_shift_mm_per_s": 1.92, "quadrupole_splitting_mm_per_s": 1.65, "Vzz_1e21_V_per_m2": -19.0, "asymmetry": 0.56, "Vzz_axis": "along b"}}}, "structure": {"cell": {"a": 4.181, "b": 4.709, "c": 11.179}, "sites": [["Ca", "2a", 0, 0, 0], ["Ca", "2b", 0.5, 0, 0.2723], ["Sn", "2a", 0, 0, 0.7106], ["Ge", "2b", 0.5, 0, 0.5499]], "relaxed_in": "r²SCAN", "starting_structure": "a calculated one from the Open Quantum Materials Database"}, "ground_state": {"method": "r²SCAN", "program": "dft", "energy_above_hull_meV_per_atom": 22, "magnetic_order": "none"}, "notes_on_the_results": {"notes": ["By Löwdin's projections, Sn's valence shell holds 1.39 s and 3.12 p electrons, of which the p orbital along the axis of Vzz holds 1.27 electrons, and the two across it 0.93 each on average. These counts move charge from anions to cations, so they compare only between sites with like neighbours, and to about 0.03 electron. In our tests such counts followed large changes of a gradient, but not always those of about 10%. In a few test crystals an s electron was worth about +3.6 mm/s of shift, and a p electron −0.4.", "The remaining notes are on the crystal's structure and ground state.", "Another structure of this formula, one from Alexandria in space group P2_1/m, lies 5 meV per atom below the crystal."]}, "run_times": {"this_property": ["r²SCAN single point with electric field gradients, 2 runs (4 atoms): 19 s (3,840 k-points) and 34 s (9,216 k-points) on 16 vCPUs (AMD EPYC).", "r²SCAN single point (4 atoms, 1,920 k-points): 53 s on 4 vCPUs (Intel Xeon).", "Together these used 18 vCPU-minutes."]}}